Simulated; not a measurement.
{"formula": "InTe", "space_group": "Pm-3m", "property": "surface energy and work function", "of": {"face": "(2 1 0)", "termination": "half a plane of In, with Te at 0.86 Å beneath it as cut"}, "method": {"name": "r²SCAN+rVV10 on a slab", "program": "dft", "known_error": "In our r²SCAN tests, work functions were 0.2 eV too low on average and up to 0.7 (37 faces of 16 crystals), and five elements' mean surface energies within 21% of measurement; compounds' are untested."}, "notes": ["The surface stress is rough: in our test on one face of a metal, it went from 0.8 to 1.9 N/m with the mesh and the thickness.", "The cut leaves half of one plane on each side, and a face that ends in a whole plane can have very different values.", "The cut breaks 24.4 In–Te (3.32 Å) bonds per nm², for the two new faces together.", "The slab is bare and stoichiometric. A learned potential (PET-OMat) chose its cut and starting positions, from which r²SCAN+rVV10 relaxed it, with its middle held. A reconstruction may have been missed, and no other thickness was tried.", "The values leave out spin–orbit coupling."], "caution": "Some of these results are doubtful; see the notes after them.", "structure": {"cell": {"a": 3.829}, "sites": [["In", "1a", 0, 0, 0], ["Te", "1b", 0.5, 0.5, 0.5]], "relaxed_in": "r²SCAN+rVV10", "starting_structure": "a calculated one from the Materials Project", "slab": {"atoms": 36, "thickness_A": 15.4, "surface_cell": {"a": 7.66, "b": 8.56, "gamma": 90.0}}}, "values": {"surface_energy_J_per_m2": null, "work_function_eV": 4.96, "tensile_surface_stress_averaged_over_directions_N_per_m": 0.0, "outer_atoms_move_out_from_slab_middle_A": {"In": -1.33}}, "ground_state": {"method": "r²SCAN+rVV10", "program": "dft", "energy_above_hull_meV_per_atom": 322, "magnetic_order": "none"}, "notes_on_the_results": {"notes": ["Relaxed in a learned potential, the crystal would itself distort in this face's cell. That may have lowered the surface energy by up to 0.25 J/m², so it isn't given as a value. The slab's free planes may have distorted too, so its other values are less sure.", "Relaxing forms new In–In bonds of 2.81 Å.", "It moves In atoms by up to 2.7 Å, so the values are of a face that has rearranged, and may no longer end as it was cut.", "The atoms of so soft a crystal can stay where the learned potential left them, with forces under the limit, so the outer atoms' moves are unsure.", "Another cut of this face, which the learned potential puts about as low or lower, wasn't calculated to the end or failed a check.", "The remaining notes are on the crystal's structure and ground state.", "The crystal lies 322 meV per atom above another structure of this formula, one built by analogy with a form of InSe, in space group R3m."]}, "run_times": {"this_property": ["The learned potential PET-OMat, first guess at the structure, which DFT may not use (2 atoms): 9 s on 4 vCPUs (AMD EPYC).", "The learned potential PET-OMat, screening and relaxations of candidate slabs, 3 runs (at most 112 atoms): from 31 s (1 face) to 1.9 min (8 faces) on 16 vCPUs (AMD EPYC), summing to 3.2 min.", "r²SCAN+rVV10 relaxation in a fixed cell (36 atoms, 25 k-points, cell with vacuum, 8 steps): 6 s on one H100 GPU.", "r²SCAN+rVV10 relaxation in a fixed cell, 3 runs (cell with vacuum): from 24 s (16 atoms, 50 k-points, 4 steps) to 1.8 min (36 atoms, 25 k-points, 9 steps) on 16 vCPUs (AMD EPYC), summing to 3.0 min.", "r²SCAN+rVV10 single point (36 atoms, 56 k-points, cell with vacuum): 4 s on one H100 GPU.", "r²SCAN+rVV10 single point, 3 runs (4 atoms): from 12 s (2,040 k-points) to 79 s (1,800 k-points) on 4 vCPUs, summing to 2.6 min.", "r²SCAN+rVV10 single point, 3 runs (cell with vacuum): from 22 s (16 atoms, 120 k-points) to 71 s (36 atoms, 56 k-points) on 16 vCPUs (AMD EPYC), summing to 2.5 min.", "Together these used 2.5 vCPU-hours and 11 s of an H100.", "These runs were for 4 cuts of its faces together."]}}